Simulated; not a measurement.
{"formula": "Nb2VSe2S4", "space_group": "P3m1", "property": "relaxed structure and formation energy", "method": {"name": "r²SCAN+rVV10", "program": "dft", "known_error": "On layered crystals in our tests, it missed measured formation enthalpies by 0.08 eV per atom and volumes by 1.9% on average. Its competing phases and elements may have used any of our builds. Put on one zero, their energies agreed within 0.13 meV per atom in nine of ten, but about one magnetic run in fifty ended in another state."}, "notes": ["A learned potential took the relaxation's first steps, and DFT finished it. No distortion of lower symmetry was looked for, except any that an order of spins or orbitals brings, so the crystal may be unstable against one.", "The hull is built from a list of measured and predicted phases of these elements, in the same method. Most of those were relaxed by a learned potential and then loosely by DFT, which in a few left the potential's cell as it was.", "In our tests the cohesive energies of 22 transition metals missed by 0.4 eV per atom on average, and a compound carries its elements' errors in proportion.", "The states at the Fermi level are averaged over about 0.1 eV.", "A label such as Nb1 counts that element's sites, in the structure's order.", "The formation energy is relative to bcc Nb, bcc V, trigonal Se and orthorhombic S₈.", "Our list of phases has no other structure of this formula, so none was compared.", "Without a U, r²SCAN+rVV10 can turn an insulating sulfide or selenide with moments into a metal, as r²SCAN did GaV₄S₈ in our tests, though most such metals had no gap in HSE06 either.", "r²SCAN+rVV10 can give a metal moments that are too large, or that the real one lacks, and can choose the wrong order."], "caution": "Some of these results are doubtful; see the notes after them.", "values": {"formation_energy_eV_per_atom": -1.091, "energy_above_hull_meV_per_atom": 68, "cohesive_energy_eV_per_atom": 5.11, "band_gap_eV": 0.0, "states_at_fermi_level_per_eV_per_atom": 0.32, "unenhanced_sommerfeld_coefficient_mJ_per_K2_per_mol_of_atoms": 0.75, "density_g_per_cm3": 4.68, "volume_Å3_per_atom": 20.63, "magnetic_order": "ferromagnetic", "kind_of_order_is_decided_in_this_method": false, "net_moment_μB_per_formula_unit": 2.65, "dimensions_of_bonding": 2, "is_polar": true, "nearest_neighbours_Å": {"Nb–S": 2.48, "V–Se": 2.49}, "neighbours": {"Nb1 and Nb2": "6 S at 2.48 Å and 6 Nb at 3.34 Å [NbS₆ trigonal prism]", "V": "6 Se at 2.49 Å and 6 V at 3.34 Å [VSe₆ trigonal prism]", "Se1 and Se2": "3 V at 2.49 Å", "S1, S2, S3 and S4": "3 Nb at 2.48 Å"}, "lowest_mixture_of_other_formulas": [{"formula": "Nb3VS6", "space_group": "P6_322", "share_of_atoms": 0.635, "formation_energy_eV_per_atom": -1.431, "structure_is_from": "the Materials Project"}, {"formula": "Nb2Se9", "space_group": "P-1", "share_of_atoms": 0.175, "formation_energy_eV_per_atom": -0.589, "structure_is_from": "the Materials Project"}, {"formula": "V3S4", "space_group": "C2/m", "share_of_atoms": 0.111, "formation_energy_eV_per_atom": -1.323, "structure_is_from": "the Materials Project"}, {"formula": "Se", "share_of_atoms": 0.079}], "energy_above_that_mixture_meV_per_atom": 68}, "structure": {"cell": {"a": 3.34, "c": 19.221}, "sites": [["Nb", "1a", 0, 0, 0], ["Nb", "1b", "1/3", "2/3", 0.3204], ["V", "1a", 0, 0, 0.6468], ["Se", "1b", "1/3", "2/3", 0.5646], ["Se", "1b", "1/3", "2/3", 0.729], ["S", "1a", 0, 0, 0.2392], ["S", "1a", 0, 0, 0.4016], ["S", "1b", "1/3", "2/3", 0.0812], ["S", "1b", "1/3", "2/3", 0.9188]], "relaxed_in": "r²SCAN+rVV10", "before_relaxation": {"source": "a calculated one from the Alexandria database", "space_group": "P3m1", "cell": {"a": 3.352, "c": 20.886}, "sites": [["Nb", "1a", 0, 0, 0], ["Nb", "1b", "1/3", "2/3", 0.3246], ["V", "1a", 0, 0, 0.6506], ["Se", "1b", "1/3", "2/3", 0.5741], ["Se", "1b", "1/3", "2/3", 0.7272], ["S", "1a", 0, 0, 0.2496], ["S", "1a", 0, 0, 0.3998], ["S", "1b", "1/3", "2/3", 0.075], ["S", "1b", "1/3", "2/3", 0.9249]]}}, "notes_on_the_results": {"notes": ["Another state ties with parallel spins, which are shown by convention.", "Through its 6 S, each Nb shares edges with 6 Nb. Through its 6 Se, V shares edges with 6 V.", "The strongest bonds, judged by their lengths, form layers, and the shortest contact between those is S–S at 3.60 Å.", "The magnetic order is undecided, since the lowest states are too close to rank with confidence."]}, "run_times": {"relaxation_and_ground_state": ["The learned potential PET-OMat, first guess at the structure, which DFT may not use (9 atoms): 9 s on 4 vCPUs (Intel Xeon).", "r²SCAN+rVV10 single point, 2 runs (9 atoms): 16 s (288 k-points, light settings) and 18 s (98 k-points, spin-polarised) on 4 vCPUs (AMD EPYC).", "r²SCAN+rVV10 single point, 22 runs (spin-polarised, light settings): from 8 s (9 atoms, 288 k-points) to 45 s (36 atoms, 72 k-points) on 16 vCPUs (AMD EPYC), summing to 6.0 min.", "r²SCAN+rVV10 relaxation, 5 runs (spin-polarised): from 16 s (9 atoms, 242 k-points, 2 steps) to 29 s (9 atoms, 242 k-points, 7 steps) on 16 vCPUs (AMD EPYC), summing to 2.0 min.", "r²SCAN+rVV10 single point with band energies, 3 runs (9 atoms, 450 k-points, spin-polarised): from 16 s (bands at 21 k-points) to 29 s (bands at 172 k-points) on 16 vCPUs (AMD EPYC), summing to 71 s.", "Together these used 2.5 vCPU-hours."]}}